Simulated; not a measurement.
{"material": "amorphous MgO on GaSb", "family": "amorphous insulators on silicon, germanium and other cubic channels", "design": {"channel": "GaSb", "host": "Mg", "guest": null, "share": 0.3, "nitrogen": 0}, "what": "one periodic stack of amorphous MgO and GaSb(001), with two interfaces", "formula": "Ga48Mg99O111Sb40", "method": "A stack is periodic, with two abrupt interfaces on GaSb(001), and has no native oxide, interlayer, hydrogen or fixed charge. Both of the channel's faces end in Ga. The insulator has just enough extra anions to take the electrons of the faces' cut bonds. The insulator was melted and quenched between the faces by the learned potential PET-MAD, with every mass set to 25 u, under restraints that keep the channel whole, its back bonds free of anions, the anions apart and the film unpolarised. Then r²SCAN relaxed it for up to about eight steps at one k-point, with the channel's inner planes held, and lined up the two sides by the potentials at their atoms. The insulator's edges are medians over 6 cells of the glass alone, which PET-MAD quenched and r²SCAN relaxed. They are from PBE0 with 1/ε∞ of exact exchange, in one snapshot of PET-MAD's zero-point and 300 K vibrations. The channel's edges are HSE06's at r²SCAN's lattice, with the valence edge raised as spin–orbit coupling raises r²SCAN's. The code is our DFT code, but for the channel's lattice and spin–orbit shift and the glass's ε∞, which are VASP's.", "check_against_measurements": {"summary": "This method failed its check, against internal photoemission from one group on 12 channels and photoemission from seven groups on silicon. Between channels, a change in the insulator's conduction edge over the channel's valence edge was 0.68 eV off (root mean square), where 0.5 was allowed and predicting no change gives 0.70. A change of insulator was 0.69 eV off for electrons, against 0.64, and 0.87 for holes, against 0.92. Without silica, both were about twice as far off as predicting no change. Against internal photoemission, the conduction edges of insulators other than silica lay 0.5 eV too low on silicon, on average, and 0.5 eV too high on germanium. Barriers for holes were 0.7 eV too high on average, and Al₂O₃'s and HfO₂'s on silicon 0.9 to 2.3 eV too high. Nine of the alloy channels weren't compared, SiGe among them. The channel's gap, which the barrier for electrons subtracts, is unchecked, as are the density, the permittivity and the bonds.", "properties": {}}, "caveats": ["The potential feels no long-range field, and it sets where the ions near the interface end up, and so the interface's dipole. Melting eight pairs again in r²SCAN moved their mean barriers by up to 0.7 eV, and the standard errors leave that out.", "A stack has a gap if r²SCAN gives it over 0.3 eV at its one k-point. The others are averaged in, and the mean is unsound if they are the majority.", "By our own rule, a cell is partly crystallised if its cations' strongest Bragg peak is over half a perfect crystal's. Glassy ones have 0.15 to 0.4 of it, and some lie between.", "The hybrid's gaps of these glasses can miss those of real films by about 2 eV either way. Silica's is 9.9 eV against a measured 8.9 (Afanas'ev and Stesmans, 2000)."], "this_stack": {"electron_barrier_ev": 1.33, "hole_barrier_ev": 3.814, "r2scan_gap_at_one_k_point_ev": 1.148}, "mean_of_all_stacks": {"electron_barrier_ev": 1.693, "hole_barrier_ev": 3.451, "percent_with_a_gap": 100.0}, "partly_crystallised": false, "strongest_bragg_peak_of_the_cations": 0.189, "mean_atom_of_the_channel_faces": {"bonds_to_insulator_anions": 2.062, "bonds_to_insulator_cations": 0.562, "bonds_along_the_face": 0.0, "share_with_under_four_bonds": 0.0}, "largest_force_left_ev_angstrom": 0.159, "quench_ps": 14.7, "structure_from_learned_potential": {"lattice_angstrom": [[12.272, 0.0, 0.0], [0.0, 12.272, 0.0], [0.0, 0.0, 35.009]], "sites_fractional": [["Ga", 0.9774, 0.9939, 0.4299], ["Ga", 0.2865, 0.2876, 0.4391], ["Ga", 0.9761, 0.4974, 0.4431], ["Ga", 0.2922, 0.7696, 0.4432], ["Ga", 0.478, 0.9908, 0.4359], ["Ga", 0.8035, 0.2756, 0.4422], ["Ga", 0.4994, 0.4799, 0.432], ["Ga", 0.7821, 0.78, 0.4296], ["Sb", 0.1258, 0.3853, 0.3993], ["Sb", 0.3745, 0.1345, 0.3939], ["Sb", 0.1353, 0.8725, 0.3988], ["Sb", 0.3846, 0.6304, 0.3931], ["Sb", 0.643, 0.3655, 0.3963], ["Sb", 0.8783, 0.1381, 0.389], ["Sb", 0.6248, 0.8836, 0.3937], ["Sb", 0.88, 0.6252, 0.3921], ["Ga", 0.0111, 0.2603, 0.3502], ["Ga", 0.2493, 0.0008, 0.3516], ["Ga", 0.0089, 0.7536, 0.3512], ["Ga", 0.2504, 0.5035, 0.352], ["Ga", 0.5063, 0.2523, 0.3506], ["Ga", 0.7507, 0.0058, 0.3497], ["Ga", 0.5058, 0.7559, 0.3496], ["Ga", 0.7503, 0.5006, 0.3503], ["Sb", 0.125, 0.125, 0.3067], ["Sb", 0.375, 0.375, 0.3067], ["Sb", 0.125, 0.625, 0.3067], ["Sb", 0.375, 0.875, 0.3067], ["Sb", 0.625, 0.125, 0.3067], ["Sb", 0.875, 0.375, 0.3067], ["Sb", 0.625, 0.625, 0.3067], ["Sb", 0.875, 0.875, 0.3067], ["Ga", 0.0, 0.0, 0.2629], ["Ga", 0.25, 0.25, 0.2629], ["Ga", 0.0, 0.5, 0.2629], ["Ga", 0.25, 0.75, 0.2629], ["Ga", 0.5, 0.0, 0.2629], ["Ga", 0.75, 0.25, 0.2629], ["Ga", 0.5, 0.5, 0.2629], ["Ga", 0.75, 0.75, 0.2629], ["Sb", 0.125, 0.375, 0.2191], ["Sb", 0.375, 0.125, 0.2191], ["Sb", 0.125, 0.875, 0.2191], ["Sb", 0.375, 0.625, 0.2191], ["Sb", 0.625, 0.375, 0.2191], ["Sb", 0.875, 0.125, 0.2191], ["Sb", 0.625, 0.875, 0.2191], ["Sb", 0.875, 0.625, 0.2191], ["Ga", 0.0, 0.25, 0.1753], ["Ga", 0.25, 0.0, 0.1753], ["Ga", 0.0, 0.75, 0.1753], ["Ga", 0.25, 0.5, 0.1753], ["Ga", 0.5, 0.25, 0.1753], ["Ga", 0.75, 0.0, 0.1753], ["Ga", 0.5, 0.75, 0.1753], ["Ga", 0.75, 0.5, 0.1753], ["Sb", 0.125, 0.125, 0.1315], ["Sb", 0.375, 0.375, 0.1315], ["Sb", 0.125, 0.625, 0.1315], ["Sb", 0.375, 0.875, 0.1315], ["Sb", 0.625, 0.125, 0.1315], ["Sb", 0.875, 0.375, 0.1315], ["Sb", 0.625, 0.625, 0.1315], ["Sb", 0.875, 0.875, 0.1315], ["Ga", 0.0024, 0.9925, 0.0861], ["Ga", 0.245, 0.255, 0.086], ["Ga", 0.9944, 0.5045, 0.0857], ["Ga", 0.2472, 0.7521, 0.0857], ["Ga", 0.4965, 0.0018, 0.0862], ["Ga", 0.7472, 0.2544, 0.0894], ["Ga", 0.4962, 0.5006, 0.0892], ["Ga", 0.7501, 0.7515, 0.0862], ["Sb", 0.118, 0.3758, 0.0402], ["Sb", 0.3725, 0.1327, 0.0424], ["Sb", 0.13, 0.8724, 0.0341], ["Sb", 0.3659, 0.6158, 0.0444], ["Sb", 0.6263, 0.3839, 0.0471], ["Sb", 0.8673, 0.1209, 0.0482], ["Sb", 0.6177, 0.8734, 0.0422], ["Sb", 0.8901, 0.647, 0.0425], ["Ga", 0.0052, 0.2179, 0.0036], ["Ga", 0.2334, 0.034, 0.9955], ["Ga", 0.0873, 0.7454, 0.9716], ["Ga", 0.2269, 0.5176, 0.9944], ["Ga", 0.5134, 0.2516, 0.0034], ["Ga", 0.7145, 0.0359, 0.0048], ["Ga", 0.5151, 0.7138, 0.0035], ["Ga", 0.7367, 0.5352, 0.0087], ["Mg", 0.0564, 0.2335, 0.5648], ["Mg", 0.2526, 0.6798, 0.687], ["O", 0.2175, 0.8176, 0.6588], ["Mg", 0.8622, 0.6385, 0.5231], ["O", 0.5045, 0.183, 0.6248], ["O", 0.326, 0.9578, 0.8704], ["Mg", 0.6063, 0.7583, 0.5697], ["O", 0.8066, 0.0742, 0.6193], ["O", 0.6205, 0.2586, 0.7573], ["O", 0.3707, 0.282, 0.8041], ["Mg", 0.3702, 0.5372, 0.7502], ["Mg", 0.4221, 0.722, 0.6304], ["O", 0.6324, 0.6251, 0.9871], ["Mg", 0.3937, 0.5608, 0.8467], ["O", 0.1234, 0.1347, 0.9895], ["O", 0.0873, 0.904, 0.6007], ["Mg", 0.2262, 0.3481, 0.7881], ["Mg", 0.676, 0.9197, 0.9181], ["O", 0.0359, 0.073, 0.8973], ["Mg", 0.2764, 0.2807, 0.8648], ["O", 0.4859, 0.0563, 0.7986], ["Mg", 0.8938, 0.4634, 0.6084], ["O", 0.5873, 0.8643, 0.7424], ["Mg", 0.7491, 0.2362, 0.8617], ["Mg", 0.1372, 0.1218, 0.4947], ["O", 0.2088, 0.1607, 0.7315], ["O", 0.9687, 0.7303, 0.6623], ["Mg", 0.1377, 0.1263, 0.7821], ["Mg", 0.3387, 0.6883, 0.5439], ["O", 0.365, 0.7047, 0.727], ["O", 0.0451, 0.4817, 0.627], ["O", 0.7343, 0.2684, 0.9172], ["Mg", 0.1348, 0.5159, 0.5814], ["Mg", 0.6202, 0.1559, 0.5041], ["O", 0.0035, 0.5593, 0.4909], ["O", 0.5546, 0.0304, 0.912], ["Mg", 0.8741, 0.3445, 0.9364], ["Mg", 0.2577, 0.0657, 0.5697], ["Mg", 0.0129, 0.5826, 0.6723], ["Mg", 0.9006, 0.9618, 0.7628], ["O", 0.6837, 0.7549, 0.9043], ["Mg", 0.2744, 0.2859, 0.7046], ["Mg", 0.4507, 0.904, 0.5087], ["Mg", 0.8228, 0.6198, 0.8165], ["O", 0.8966, 0.3798, 0.463], ["O", 0.4606, 0.8717, 0.652], ["Mg", 0.6723, 0.9792, 0.7173], ["Mg", 0.3955, 0.1468, 0.5156], ["O", 0.8583, 0.9804, 0.5349], ["O", 0.6161, 0.9164, 0.5881], ["Mg", 0.8894, 0.0772, 0.9278], ["Mg", 0.9313, 0.4642, 0.7745], ["O", 0.1877, 0.7729, 0.9315], ["O", 0.2692, 0.0617, 0.6257], ["O", 0.0756, 0.317, 0.6978], ["Mg", 0.2708, 0.3436, 0.5353], ["Mg", 0.5715, 0.3803, 0.7082], ["Mg", 0.3447, 0.0876, 0.8285], ["Mg", 0.5483, 0.0427, 0.8562], ["Mg", 0.7215, 0.7643, 0.7497], ["Mg", 0.1164, 0.3403, 0.645], ["O", 0.4082, 0.1706, 0.8712], ["O", 0.089, 0.4342, 0.7829], ["O", 0.8567, 0.3104, 0.7622], ["Mg", 0.8959, 0.1818, 0.7903], ["O", 0.9968, 0.0924, 0.7611], ["O", 0.5812, 0.7083, 0.6222], ["O", 0.9182, 0.2536, 0.5381], ["O", 0.165, 0.2281, 0.8243], ["Mg", 0.7443, 0.0123, 0.5723], ["O", 0.759, 0.5339, 0.6271], ["O", 0.4992, 0.7578, 0.5252], ["Mg", 0.6372, 0.1494, 0.9383], ["O", 0.1554, 0.2888, 0.9013], ["O", 0.2755, 0.4159, 0.7359], ["O", 0.3697, 0.4102, 0.4505], ["Mg", 0.6404, 0.6017, 0.6563], ["Mg", 0.9776, 0.9589, 0.865], ["Mg", 0.9952, 0.7776, 0.8187], ["Mg", 0.1025, 0.0547, 0.626], ["Mg", 0.6147, 0.6708, 0.4984], ["Mg", 0.2169, 0.8852, 0.8195], ["O", 0.7545, 0.0256, 0.9535], ["Mg", 0.4483, 0.9279, 0.5919], ["Mg", 0.8363, 0.7681, 0.6865], ["Mg", 0.9136, 0.3336, 0.7083], ["Mg", 0.6311, 0.124, 0.7876], ["O", 0.2952, 0.5748, 0.7993], ["O", 0.9681, 0.6229, 0.7908], ["O", 0.7931, 0.4625, 0.9651], ["O", 0.2621, 0.6841, 0.4876], ["O", 0.5042, 0.2611, 0.5171], ["O", 0.9367, 0.4942, 0.7139], ["Mg", 0.1991, 0.9214, 0.9048], ["Mg", 0.7405, 0.2072, 0.72], ["Mg", 0.4122, 0.8268, 0.859], ["Mg", 0.5899, 0.649, 0.9329], ["Mg", 0.2879, 0.7226, 0.7764], ["O", 0.7573, 0.7344, 0.4793], ["Mg", 0.1004, 0.6787, 0.5133], ["O", 0.2804, 0.3342, 0.6479], ["Mg", 0.65, 0.4777, 0.864], ["Mg", 0.0481, 0.2177, 0.8636], ["O", 0.517, 0.4715, 0.7524], ["Mg", 0.5407, 0.249, 0.5729], ["O", 0.7321, 0.3704, 0.6964], ["Mg", 0.3429, 0.21, 0.6203], ["Mg", 0.8454, 0.7689, 0.904], ["Mg", 0.8967, 0.2027, 0.6325], ["O", 0.0218, 0.0073, 0.672], ["O", 0.5499, 0.4602, 0.6592], ["O", 0.9212, 0.7006, 0.8616], ["Mg", 0.7796, 0.5187, 0.7178], ["O", 0.8678, 0.4951, 0.5535], ["Mg", 0.9438, 0.537, 0.8753], ["O", 0.2865, 0.5079, 0.9445], ["O", 0.4607, 0.7254, 0.9552], ["O", 0.2571, 0.0352, 0.942], ["O", 0.1024, 0.5953, 0.9803], ["O", 0.7592, 0.0598, 0.7565], ["O", 0.1171, 0.3812, 0.5488], ["O", 0.8116, 0.3207, 0.6135], ["O", 0.261, 0.2197, 0.487], ["Mg", 0.1299, 0.5683, 0.8119], ["O", 0.6703, 0.1544, 0.5607], ["O", 0.1122, 0.0835, 0.5475], ["O", 0.3225, 0.2178, 0.5647], ["O", 0.9811, 0.4561, 0.9218], ["O", 0.5161, 0.0434, 0.4839], ["Mg", 0.9624, 0.4069, 0.5194], ["Mg", 0.7155, 0.3608, 0.7868], ["O", 0.8825, 0.8129, 0.7391], ["Mg", 0.3259, 0.6779, 0.9304], ["O", 0.5546, 0.5813, 0.8358], ["Mg", 0.6528, 0.3911, 0.9449], ["O", 0.5746, 0.881, 0.8445], ["Mg", 0.3924, 0.0562, 0.9118], ["O", 0.3703, 0.8274, 0.8045], ["O", 0.3774, 0.409, 0.8719], ["O", 0.527, 0.5404, 0.4805], ["Mg", 0.0259, 0.7048, 0.7458], ["O", 0.7576, 0.1878, 0.4809], ["O", 0.6273, 0.392, 0.5641], ["Mg", 0.389, 0.4573, 0.6531], ["Mg", 0.6237, 0.7265, 0.8502], ["Mg", 0.4781, 0.3032, 0.8468], ["O", 0.832, 0.933, 0.8912], ["O", 0.6909, 0.0955, 0.8391], ["Mg", 0.5121, 0.4219, 0.5229], ["Mg", 0.1191, 0.4575, 0.7283], ["Mg", 0.1999, 0.7846, 0.6012], ["Mg", 0.8577, 0.021, 0.6689], ["Mg", 0.0054, 0.9243, 0.5541], ["O", 0.0067, 0.0738, 0.4729], ["O", 0.9071, 0.9196, 0.8161], ["Mg", 0.4883, 0.1348, 0.685], ["Mg", 0.3483, 0.5421, 0.483], ["Mg", 0.3138, 0.9479, 0.6626], ["O", 0.1027, 0.8567, 0.8612], ["O", 0.6439, 0.1085, 0.6855], ["Mg", 0.4271, 0.4296, 0.9253], ["O", 0.7581, 0.5105, 0.7732], ["O", 0.7478, 0.899, 0.675], ["O", 0.4395, 0.2686, 0.7085], ["Mg", 0.4642, 0.3127, 0.7627], ["O", 0.3844, 0.8823, 0.4573], ["O", 0.973, 0.776, 0.5248], ["O", 0.1081, 0.5645, 0.8685], ["Mg", 0.079, 0.7137, 0.8909], ["O", 0.8044, 0.501, 0.8535], ["O", 0.1256, 0.6144, 0.7113], ["Mg", 0.6949, 0.3941, 0.6421], ["O", 0.5764, 0.4976, 0.9141], ["Mg", 0.9475, 0.5612, 0.9624], ["O", 0.3819, 0.6875, 0.8796], ["Mg", 0.6571, 0.1272, 0.6298], ["O", 0.8997, 0.2164, 0.8442], ["Mg", 0.1213, 0.1616, 0.9347], ["O", 0.3332, 0.6014, 0.647], ["O", 0.2443, 0.0198, 0.7933], ["O", 0.8826, 0.1813, 0.6886], ["O", 0.7189, 0.6617, 0.7024], ["O", 0.7043, 0.6563, 0.5448], ["Mg", 0.7643, 0.952, 0.8393], ["O", 0.8757, 0.8921, 0.4453], ["O", 0.3993, 0.0035, 0.7067], ["O", 0.5105, 0.3098, 0.9543], ["O", 0.3842, 0.0028, 0.5459], ["O", 0.358, 0.4816, 0.5336], ["O", 0.6346, 0.3327, 0.8368], ["Mg", 0.8858, 0.1224, 0.5074], ["Mg", 0.51, 0.8961, 0.792], ["O", 0.6137, 0.143, 0.9929], ["Mg", 0.7703, 0.2888, 0.5603], ["O", 0.3546, 0.7942, 0.5859], ["Mg", 0.7142, 0.5251, 0.5732], ["Mg", 0.3279, 0.0662, 0.7496], ["Mg", 0.0476, 0.1438, 0.7089], ["O", 0.7001, 0.7139, 0.8006], ["O", 0.1775, 0.6596, 0.5632], ["O", 0.9529, 0.2145, 0.9531], ["O", 0.9664, 0.7163, 0.9383], ["O", 0.1341, 0.7687, 0.7859], ["Mg", 0.8568, 0.8573, 0.4991], ["O", 0.0526, 0.209, 0.6191], ["Mg", 0.6109, 0.5722, 0.7845], ["Mg", 0.0597, 0.8556, 0.6567], ["Mg", 0.453, 0.8415, 0.712], ["Mg", 0.623, 0.8562, 0.6417], ["Mg", 0.1425, 0.4522, 0.9107]]}, "structure_after_r2scan": {"lattice_angstrom": [[12.272, 0.0, 0.0], [0.0, 12.272, 0.0], [0.0, 0.0, 35.009]], "sites_fractional": [["Ga", 0.9814, 0.9867, 0.4326], ["Ga", 0.2866, 0.2825, 0.4402], ["Ga", 0.9753, 0.4896, 0.4436], ["Ga", 0.2922, 0.7629, 0.4437], ["Ga", 0.4768, 0.985, 0.4355], ["Ga", 0.8053, 0.2661, 0.4431], ["Ga", 0.4995, 0.4736, 0.4319], ["Ga", 0.7819, 0.7761, 0.4295], ["Sb", 0.1264, 0.3813, 0.4004], ["Sb", 0.3743, 0.1317, 0.3944], ["Sb", 0.1363, 0.8676, 0.3997], ["Sb", 0.387, 0.6262, 0.3933], ["Sb", 0.6449, 0.3603, 0.3973], ["Sb", 0.8837, 0.1315, 0.3904], ["Sb", 0.6251, 0.8811, 0.3939], ["Sb", 0.8808, 0.6212, 0.3927], ["Ga", 0.0101, 0.2586, 0.3504], ["Ga", 0.2479, 0.9991, 0.3519], ["Ga", 0.0081, 0.7519, 0.3514], ["Ga", 0.2493, 0.5019, 0.3523], ["Ga", 0.5064, 0.2511, 0.3508], ["Ga", 0.7509, 0.0057, 0.35], ["Ga", 0.5054, 0.7547, 0.3494], ["Ga", 0.7489, 0.4986, 0.3506], ["Sb", 0.125, 0.125, 0.3067], ["Sb", 0.375, 0.375, 0.3067], ["Sb", 0.125, 0.625, 0.3067], ["Sb", 0.375, 0.875, 0.3067], ["Sb", 0.625, 0.125, 0.3067], ["Sb", 0.875, 0.375, 0.3067], ["Sb", 0.625, 0.625, 0.3067], ["Sb", 0.875, 0.875, 0.3067], ["Ga", 0.0, 0.0, 0.2629], ["Ga", 0.25, 0.25, 0.2629], ["Ga", 0.0, 0.5, 0.2629], ["Ga", 0.25, 0.75, 0.2629], ["Ga", 0.5, 0.0, 0.2629], ["Ga", 0.75, 0.25, 0.2629], ["Ga", 0.5, 0.5, 0.2629], ["Ga", 0.75, 0.75, 0.2629], ["Sb", 0.125, 0.375, 0.2191], ["Sb", 0.375, 0.125, 0.2191], ["Sb", 0.125, 0.875, 0.2191], ["Sb", 0.375, 0.625, 0.2191], ["Sb", 0.625, 0.375, 0.2191], ["Sb", 0.875, 0.125, 0.2191], ["Sb", 0.625, 0.875, 0.2191], ["Sb", 0.875, 0.625, 0.2191], ["Ga", 0.0, 0.25, 0.1753], ["Ga", 0.25, 0.0, 0.1753], ["Ga", 0.0, 0.75, 0.1753], ["Ga", 0.25, 0.5, 0.1753], ["Ga", 0.5, 0.25, 0.1753], ["Ga", 0.75, 0.0, 0.1753], ["Ga", 0.5, 0.75, 0.1753], ["Ga", 0.75, 0.5, 0.1753], ["Sb", 0.125, 0.125, 0.1315], ["Sb", 0.375, 0.375, 0.1315], ["Sb", 0.125, 0.625, 0.1315], ["Sb", 0.375, 0.875, 0.1315], ["Sb", 0.625, 0.125, 0.1315], ["Sb", 0.875, 0.375, 0.1315], ["Sb", 0.625, 0.625, 0.1315], ["Sb", 0.875, 0.875, 0.1315], ["Ga", 0.0032, 0.9911, 0.086], ["Ga", 0.2445, 0.2548, 0.0861], ["Ga", 0.9941, 0.5061, 0.0858], ["Ga", 0.2472, 0.7525, 0.0856], ["Ga", 0.4962, 0.0019, 0.0865], ["Ga", 0.7481, 0.2534, 0.0899], ["Ga", 0.4948, 0.5016, 0.0896], ["Ga", 0.7483, 0.7529, 0.0868], ["Sb", 0.115, 0.3747, 0.0408], ["Sb", 0.3733, 0.1331, 0.0428], ["Sb", 0.1292, 0.8726, 0.0345], ["Sb", 0.3641, 0.6145, 0.0445], ["Sb", 0.6272, 0.3843, 0.0484], ["Sb", 0.8655, 0.1182, 0.0488], ["Sb", 0.616, 0.8725, 0.0423], ["Sb", 0.8893, 0.6498, 0.0434], ["Ga", 0.0031, 0.2159, 0.0049], ["Ga", 0.2326, 0.0348, 0.997], ["Ga", 0.0821, 0.7411, 0.974], ["Ga", 0.2235, 0.5154, 0.9956], ["Ga", 0.5153, 0.2516, 0.0047], ["Ga", 0.7133, 0.0342, 0.0053], ["Ga", 0.515, 0.7119, 0.0044], ["Ga", 0.7371, 0.5337, 0.0099], ["Mg", 0.0564, 0.2333, 0.5667], ["Mg", 0.2513, 0.6751, 0.6878], ["O", 0.2179, 0.8123, 0.6591], ["Mg", 0.8601, 0.6252, 0.5224], ["O", 0.5089, 0.1831, 0.6276], ["O", 0.3225, 0.9445, 0.8734], ["Mg", 0.6081, 0.7485, 0.5691], ["O", 0.8055, 0.0657, 0.6196], ["O", 0.6197, 0.2514, 0.7583], ["O", 0.3735, 0.2753, 0.8052], ["Mg", 0.3698, 0.5315, 0.7509], ["Mg", 0.4234, 0.7125, 0.6303], ["O", 0.6335, 0.6247, 0.9885], ["Mg", 0.3934, 0.5573, 0.8477], ["O", 0.1253, 0.1383, 0.9918], ["O", 0.085, 0.8929, 0.6005], ["Mg", 0.2295, 0.3514, 0.7913], ["Mg", 0.673, 0.9172, 0.918], ["O", 0.0346, 0.0703, 0.899], ["Mg", 0.2768, 0.2763, 0.8686], ["O", 0.4882, 0.0524, 0.7999], ["Mg", 0.8902, 0.4512, 0.6093], ["O", 0.5864, 0.8595, 0.7433], ["Mg", 0.7496, 0.2317, 0.8621], ["Mg", 0.1406, 0.1186, 0.4977], ["O", 0.2042, 0.1503, 0.7299], ["O", 0.9691, 0.7246, 0.6639], ["Mg", 0.1358, 0.1262, 0.7821], ["Mg", 0.3373, 0.6722, 0.5445], ["O", 0.3645, 0.6988, 0.7282], ["O", 0.041, 0.4739, 0.6284], ["O", 0.7347, 0.2643, 0.918], ["Mg", 0.1299, 0.5087, 0.5825], ["Mg", 0.6237, 0.1488, 0.5035], ["O", 0.0012, 0.5489, 0.4922], ["O", 0.5513, 0.027, 0.9126], ["Mg", 0.875, 0.3407, 0.937], ["Mg", 0.2734, 0.0744, 0.5703], ["Mg", 0.0113, 0.576, 0.6736], ["Mg", 0.9003, 0.955, 0.7635], ["O", 0.6829, 0.7523, 0.9051], ["Mg", 0.2716, 0.2802, 0.7059], ["Mg", 0.452, 0.8971, 0.5079], ["Mg", 0.8227, 0.6165, 0.817], ["O", 0.8955, 0.3728, 0.4641], ["O", 0.4618, 0.8617, 0.652], ["Mg", 0.6724, 0.9738, 0.7178], ["Mg", 0.4033, 0.1415, 0.5117], ["O", 0.8565, 0.9675, 0.5369], ["O", 0.6167, 0.9051, 0.5876], ["Mg", 0.8868, 0.0738, 0.9282], ["Mg", 0.9304, 0.4586, 0.7757], ["O", 0.1841, 0.769, 0.9342], ["O", 0.2723, 0.0598, 0.626], ["O", 0.0759, 0.3128, 0.6995], ["Mg", 0.2766, 0.3394, 0.5365], ["Mg", 0.5684, 0.3751, 0.7084], ["Mg", 0.348, 0.1108, 0.8225], ["Mg", 0.544, 0.039, 0.8563], ["Mg", 0.7197, 0.7595, 0.7503], ["Mg", 0.1149, 0.3342, 0.6465], ["O", 0.4057, 0.1664, 0.8717], ["O", 0.0887, 0.4305, 0.7852], ["O", 0.8551, 0.3035, 0.7631], ["Mg", 0.8922, 0.1725, 0.7902], ["O", 0.9963, 0.0861, 0.7614], ["O", 0.5826, 0.6996, 0.622], ["O", 0.9177, 0.2457, 0.5402], ["O", 0.1699, 0.2244, 0.8258], ["Mg", 0.7396, 0.0055, 0.5728], ["O", 0.758, 0.5246, 0.6281], ["O", 0.5012, 0.7527, 0.5253], ["Mg", 0.6356, 0.1448, 0.9387], ["O", 0.1533, 0.2864, 0.9032], ["O", 0.2753, 0.4079, 0.7386], ["O", 0.3697, 0.4049, 0.4513], ["Mg", 0.6413, 0.5955, 0.6569], ["Mg", 0.977, 0.9586, 0.8655], ["Mg", 0.9972, 0.7759, 0.8204], ["Mg", 0.1035, 0.0491, 0.622], ["Mg", 0.6138, 0.6645, 0.4975], ["Mg", 0.2242, 0.8876, 0.8235], ["O", 0.7518, 0.0221, 0.9542], ["Mg", 0.4505, 0.9139, 0.5894], ["Mg", 0.836, 0.7611, 0.6877], ["Mg", 0.9142, 0.3272, 0.7092], ["Mg", 0.6318, 0.1173, 0.7881], ["O", 0.2951, 0.5681, 0.8004], ["O", 0.968, 0.6179, 0.7925], ["O", 0.795, 0.4587, 0.9671], ["O", 0.2607, 0.6777, 0.4885], ["O", 0.5103, 0.2571, 0.5139], ["O", 0.9352, 0.4883, 0.7156], ["Mg", 0.1967, 0.9166, 0.9073], ["Mg", 0.7397, 0.2025, 0.7203], ["Mg", 0.4135, 0.8206, 0.8605], ["Mg", 0.59, 0.647, 0.9339], ["Mg", 0.2875, 0.7184, 0.778], ["O", 0.7546, 0.7282, 0.4789], ["Mg", 0.099, 0.6673, 0.5133], ["O", 0.2785, 0.3311, 0.6493], ["Mg", 0.6512, 0.4749, 0.8649], ["Mg", 0.0491, 0.2132, 0.8642], ["O", 0.5165, 0.4649, 0.7537], ["Mg", 0.5303, 0.2407, 0.5719], ["O", 0.7288, 0.3641, 0.6971], ["Mg", 0.3491, 0.2092, 0.6232], ["Mg", 0.8446, 0.768, 0.9049], ["Mg", 0.8952, 0.1945, 0.6328], ["O", 0.0219, 0.002, 0.6701], ["O", 0.5471, 0.457, 0.6603], ["O", 0.9228, 0.6992, 0.8634], ["Mg", 0.7777, 0.5113, 0.7189], ["O", 0.8655, 0.4829, 0.5546], ["Mg", 0.945, 0.5361, 0.876], ["O", 0.2834, 0.5068, 0.9458], ["O", 0.4599, 0.7216, 0.9563], ["O", 0.254, 0.0343, 0.9435], ["O", 0.097, 0.5923, 0.9836], ["O", 0.7593, 0.0523, 0.7581], ["O", 0.1213, 0.3753, 0.5505], ["O", 0.8035, 0.3085, 0.6147], ["O", 0.2646, 0.2164, 0.4891], ["Mg", 0.1278, 0.5681, 0.813], ["O", 0.6656, 0.1471, 0.5615], ["O", 0.128, 0.0962, 0.5517], ["O", 0.349, 0.2218, 0.567], ["O", 0.9813, 0.4536, 0.9227], ["O", 0.5182, 0.0367, 0.4836], ["Mg", 0.9596, 0.3973, 0.5194], ["Mg", 0.7129, 0.3549, 0.7868], ["O", 0.8818, 0.8064, 0.7404], ["Mg", 0.3236, 0.6763, 0.9317], ["O", 0.5542, 0.5767, 0.8368], ["Mg", 0.654, 0.3878, 0.9458], ["O", 0.5746, 0.8766, 0.8456], ["Mg", 0.3877, 0.0496, 0.9111], ["O", 0.3711, 0.8222, 0.806], ["O", 0.3771, 0.4053, 0.8735], ["O", 0.5273, 0.5347, 0.4805], ["Mg", 0.0251, 0.6994, 0.7473], ["O", 0.7634, 0.1792, 0.4828], ["O", 0.6234, 0.3852, 0.5652], ["Mg", 0.3877, 0.4525, 0.6532], ["Mg", 0.6238, 0.7224, 0.8507], ["Mg", 0.4792, 0.3015, 0.848], ["O", 0.8312, 0.9319, 0.892], ["O", 0.6889, 0.0923, 0.8404], ["Mg", 0.5146, 0.4167, 0.522], ["Mg", 0.119, 0.4511, 0.7301], ["Mg", 0.2007, 0.7759, 0.6011], ["Mg", 0.8576, 0.0128, 0.6687], ["Mg", 0.9885, 0.8914, 0.558], ["O", 0.0118, 0.0623, 0.4769], ["O", 0.9063, 0.9161, 0.8171], ["Mg", 0.4901, 0.1289, 0.6858], ["Mg", 0.3501, 0.538, 0.4824], ["Mg", 0.317, 0.9406, 0.6608], ["O", 0.1011, 0.8553, 0.8633], ["O", 0.6458, 0.1031, 0.6864], ["Mg", 0.4276, 0.4303, 0.9266], ["O", 0.7573, 0.5047, 0.7747], ["O", 0.7471, 0.8911, 0.6758], ["O", 0.4376, 0.262, 0.7089], ["Mg", 0.4639, 0.3043, 0.7627], ["O", 0.382, 0.8779, 0.4577], ["O", 0.9658, 0.7596, 0.526], ["O", 0.1091, 0.5636, 0.8701], ["Mg", 0.0767, 0.7126, 0.8925], ["O", 0.8048, 0.5006, 0.8554], ["O", 0.1253, 0.608, 0.7128], ["Mg", 0.6889, 0.3868, 0.6423], ["O", 0.5781, 0.4954, 0.9154], ["Mg", 0.9442, 0.5569, 0.9629], ["O", 0.3814, 0.6816, 0.8812], ["Mg", 0.6609, 0.1304, 0.6303], ["O", 0.9007, 0.2061, 0.8446], ["Mg", 0.1194, 0.1589, 0.9364], ["O", 0.331, 0.5958, 0.6481], ["O", 0.2446, 0.02, 0.7944], ["O", 0.882, 0.1748, 0.6893], ["O", 0.7177, 0.6548, 0.7037], ["O", 0.7038, 0.6455, 0.5442], ["Mg", 0.7631, 0.9498, 0.8399], ["O", 0.8755, 0.8873, 0.4468], ["O", 0.3997, 0.994, 0.7062], ["O", 0.5098, 0.3111, 0.9559], ["O", 0.3889, 0.9982, 0.5455], ["O", 0.3605, 0.4826, 0.5344], ["O", 0.6355, 0.3302, 0.838], ["Mg", 0.8888, 0.1119, 0.5095], ["Mg", 0.5087, 0.8928, 0.7927], ["O", 0.6153, 0.1438, 0.9938], ["Mg", 0.7656, 0.2812, 0.5605], ["O", 0.3547, 0.7821, 0.5858], ["Mg", 0.712, 0.517, 0.5739], ["Mg", 0.3122, 0.0467, 0.746], ["Mg", 0.0454, 0.135, 0.7078], ["O", 0.6996, 0.7093, 0.8013], ["O", 0.1737, 0.6509, 0.5639], ["O", 0.9512, 0.21, 0.9545], ["O", 0.9624, 0.7136, 0.9405], ["O", 0.1346, 0.7631, 0.7879], ["Mg", 0.8525, 0.8468, 0.4993], ["O", 0.0503, 0.2053, 0.6209], ["Mg", 0.6102, 0.567, 0.7853], ["Mg", 0.0602, 0.85, 0.6566], ["Mg", 0.4545, 0.8333, 0.7117], ["Mg", 0.6235, 0.8491, 0.6412], ["Mg", 0.1424, 0.4504, 0.9115]]}, "definitions": "The barrier for holes is the channel's valence edge less the insulator's, and that for electrons is the insulator's conduction edge less the channel's. By our own rule, the glass's valence edge passes over one filled level for every 20 anions, which in oxides usually puts it 0.2 to 0.7 eV under the highest, and with nitrogen can put it further. Its conduction edge passes over up to as many empty levels that are spread over fewer than ten atoms.", "run_times": ["r²SCAN and HSE06 on the channel's crystal in our DFT code (8 atoms): 64 s on 16 vCPUs (AMD EPYC).", "melt, quench and vibrations of the glass with PET-MAD, 6 runs (132 atoms): 2,167 to 2,276 s each on 4 vCPUs (AMD EPYC).", "r²SCAN relaxation of the glass in our DFT code, 6 runs (132 atoms): 111 to 925 s each on 16 vCPUs (AMD EPYC, Intel Xeon).", "levels of the glass in our DFT code, once with HSE06 and twice with dielectric-dependent PBE0, 6 runs (132 atoms): 323 to 548 s each on 16 vCPUs (AMD EPYC).", "melt and quench of the insulator on the channel with PET-MAD, 10 runs (298 atoms): 864 to 1,946 s each on 16 vCPUs (AMD EPYC, Intel Xeon).", "r²SCAN relaxation of the stack in our DFT code, 10 runs (298 atoms): 398 to 759 s each on 16 vCPUs (AMD EPYC, Intel Xeon)."]}